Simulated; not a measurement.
{"formula": "BaPaPO2", "space_group": "P4mm", "property": "refractive index and optical absorption", "method": {"name": "r²SCAN by independent particles, moved to HSE06's gap, without excitons, local fields, phonons or spin–orbit coupling", "program": "dft", "known_error": "In our tests on 54 crystals with direct gaps over 1.2 eV, it missed the refractive index measured below the gap by 3% on average, while Abbe numbers were about a quarter too high, and absorption near the edge was often only half the measured."}, "notes": ["If p, d or f levels of Pa form a band edge, spin–orbit coupling mixes them, which can brighten a weak or forbidden transition, though not one that parity forbids, and can shrink the spread between polarisations. r²SCAN misplaces the f levels of Pa, so the transitions from or to them are unreliable.", "The onsets share the error of HSE06's gap. In our three tests on gaps that end in an empty f level, HSE06 without spin–orbit coupling lay 0 to 1.1 eV above the measured optical gap.", "The remaining notes are on the crystal's structure and ground state.", "Few compounds of Pa have been made, so a missing competing phase is likelier than usual.", "Where empty 5f levels set the gap, that in r²SCAN can be far narrower than a hybrid functional's, and we haven't tested it against measurement.", "With spin–orbit coupling a gap in r²SCAN is usually too narrow, so it needn't be nearer the real one than the gap without."], "caution": "Some of these results are doubtful; see the notes after them.", "values": {"refractive_index_at_long_wavelengths": 2.59, "electronic_permittivity": 6.71, "refractive_index_at_589_nm": 2.93, "refractive_index_at_589_nm_by_polarisation": {"across c": 2.65, "along c": 3.43}, "birefringence_at_long_wavelengths": 0.511, "birefringence_at_589_nm": 0.774, "abbe_number": null, "onset_of_direct_absorption_at_1_per_μm_eV": 2.42, "onset_above_band_gap_eV": 0.42, "onset_of_direct_absorption_at_10_per_μm_eV": 2.72, "direct_absorption_at_589_nm_per_μm": 0, "efficiency_of_an_ideal_solar_cell_0.5_μm_thick_by_direct_absorption_percent": 11.4}, "structure": {"cell": {"a": 4.386, "c": 5.601}, "sites": [["Ba", "1a", 0, 0, 0], ["Pa", "1b", 0.5, 0.5, 0.4008], ["P", "1b", 0.5, 0.5, 0.8847], ["O", "2c", 0.5, 0, 0.3527]], "relaxed_in": "r²SCAN", "starting_structure": "a calculated one from the Alexandria database"}, "ground_state": {"method": "r²SCAN", "program": "dft", "energy_above_hull_meV_per_atom": 39, "magnetic_order": "none"}, "notes_on_the_results": {"notes": ["Every transition is moved up by 0.95 eV, which makes the least direct gap 2.31 eV, as in HSE06. The band gap in HSE06 is 1.99 eV, and without phonons nothing is absorbed between the two.", "The transition across r²SCAN's least direct gap, at Γ, is weak: its Kane energy 2|p|²/m is 0.06 eV, as a mean over polarisations (0.09 across c and 0.00 along c). That is summed over the 2 transitions within about 0.03 eV of the lowest. The first transition at that point whose mean Kane energy is 1 eV or more lies 1.59 eV higher.", "Some polarisation reaches 1 per μm at 2.38 eV, and at 2.67 eV all of them do, a spread of 0.29 eV. By axis, it is first reached at 2.38 eV across c and 2.67 eV along c.", "Up to 9 eV, the mean ε₂, smoothed by 0.1 eV, has peaks of 8.6 at 3.3 eV, 6.3 at 4.2 eV, 7.5 at 6.9 eV and 6.0 at 8.2 eV.", "The mean index rises by 0.4802 from 656 to 486 nm, for an Abbe number of 4.0, which doesn't count, since the crystal absorbs at or near those wavelengths.", "Sunlight (AM1.5G) offers 14.7 mA/cm² above the band gap of 1.99 eV, of which a film 500 nm thick on a mirror, with no reflection at its front, absorbs 7.4 by direct transitions. With only the radiative loss of a perfect absorber with that gap, a film's efficiency would be 11.4%. With so indirect a gap a real film also absorbs with a phonon's help, as silicon does, and could be far more efficient.", "Spin–orbit coupling, which is left out, narrows the least direct gap by 0.23 eV, and may move the onsets by as much. The absorption at 589 nm could then be much stronger. A solar cell's efficiency could be far from this one."]}, "run_times": {"this_property": ["HSE06 single point with band energies (5 atoms, 180 k-points, bands at 6 k-points): 61 s on 16 vCPUs (Intel Xeon).", "r²SCAN single point with independent-particle optics (5 atoms, 150 k-points, 75-point k-mesh for the optics, 59 bands, k·p interpolation between the k-points): 23 s on 4 vCPUs (Intel Xeon).", "r²SCAN single point with independent-particle optics (5 atoms, 150 k-points, 1 k-point for the optics, 25 empty bands): 12 s on 4 vCPUs (Intel Xeon).", "Together these used 19 vCPU-minutes."]}}